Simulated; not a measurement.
{"formula": "BaGa(BO3)F2", "space_group": "P6_3/m", "property": "point defect", "of": {"defect": "La on Ba's site"}, "method": {"name": "r²SCAN supercell at one k-point, searched from several starting structures in PBEsol, corrected for its size, and set against HSE06's band edges", "program": "VASP 6.6.1, with our DFT code for the band edges and the permittivity, and pydefect 0.10.1 for the correction", "known_error": "Twenty donors' levels were 0.15 eV from measured ones on average, but the seven deeper than 0.1 eV were 0.4 off and the worst 1.4; formation energies were 0.5 eV off for Schottky and Frenkel pairs, nearly all in halides, and a like calculation of neutral oxygen vacancies was 0.8 eV off."}, "notes": ["Charges from +1 to −3 were calculated, in a supercell of 64 atoms whose images lie 9.6 Å apart. There, at one mean-value k-point, away from Γ, VASP relaxed 16 defect structures with PBEsol, and then, with r²SCAN, the best at each charge that the defect held. A relaxation stops, often at its first step in the second functional, once it is predicted to gain under 4 meV more in the first or 8 meV in the second, and that gain is counted. One that runs out of steps may have up to 50 meV left. The size correction (after Kumagai and Oba) uses a static permittivity of 9.4 to 10.1 by axis.", "This La has its usual valence at a charge of +1, so at −3 the last electrons may be trapped on the host's atoms beside it. Only the nearest neighbours are listed, so longer bonds may be left out.", "The remaining notes are on the crystal's structure and ground state.", "The gap in r²SCAN is typically 20 to 30% too narrow, by our tests."], "caution": "Some of these results are doubtful; see the notes after them.", "values": {"stable_charges": null, "transition_levels": null}, "structure": {"cell": {"a": 4.894, "c": 9.579}, "sites": [["Ba", "2b", 0, 0, 0], ["Ga", "2c", "1/3", "2/3", 0.25], ["B", "2d", "2/3", "1/3", 0.25], ["O", "6h", 0.3753, 0.0652, 0.25], ["F", "4f", "1/3", "2/3", 0.0457]], "relaxed_in": "r²SCAN", "starting_structure": "a measured one from the Crystallography Open Database"}, "ground_state": {"method": "r²SCAN", "program": "our DFT code", "energy_above_hull_meV_per_atom": 0, "magnetic_order": "none"}, "notes_on_the_results": {"notes": ["The band edges are HSE06's, by our DFT code, 7.2 eV apart. Aligned by the mean electrostatic potential, HSE06's valence-band top lies 0.86 eV below r²SCAN's, and its conduction-band bottom 0.37 eV above r²SCAN's, whose gap is 5.98 eV with the supercell's settings. Unless it is said below, a deep level stays put while those edges move, so its depth changes by that edge's shift.", "The defect's levels aren't settled, since at a charge of −3 the whole cell rearranged. Started from the same rearrangement, the perfect supercell gains nothing that matters in PBEsol, so the rearrangement is the defect's own, and reaches too far for this cell.", "The study goes on without counting those runs of the defect, so none of the numbers below is settled. As the Fermi level rises through the gap, the defect's charge goes from +1 to 0, then −3. (+1/0) lies 4.58 eV above the valence-band top and 2.63 eV below the conduction-band bottom: its electron traps itself on a single La (one with 6 F and 6 O neighbours). That comes from the closed shell's own orbital, counted from the band edge, which avoids the self-interaction that spreads such a carrier. This level moves with that edge, so HSE06's shift is no part of its depth. (0/−3) isn't settled: it comes out 7.02 eV above the valence-band top and 0.19 eV below the conduction-band bottom, but would move towards the trapped electron's level by as much as that one is too deep, divided by its change of charge. The crossing (+1/−3) doesn't depend on that, and lies 6.41 eV above the valence-band top. A missing state could only deepen the donor level.", "At a charge of +1, it has 6 F at 2.65 Å and 6 O at 2.82 Å, where Ba had 6 F at 2.86 Å and 6 O at 2.94 Å. At a charge of −3, it has 4 F at 2.31 to 2.99 Å and 4 O at 2.48 to 3.02 Å, where Ba had 6 F at 2.86 Å and 6 O at 2.94 Å (of which 2 O are now 3.43 to 3.62 Å away and 2 F are now 3.48 to 3.57 Å away), and lies 0.8 Å off the site, and 2 O atoms have moved 0.9 to 1.0 Å away from the defect's site. At a charge of 0 the defect has the trapped electron. 100% of its orbital is on one La. The La's 6 bonds to F, of 2.65 Å, lengthen by 0.18 Å, and its 6 bonds to O, of 2.82 Å, lengthen by 0.11 Å.", "Formation energy, not settled: −0.02 eV with the Fermi level in mid-gap (−3.63 eV at the valence-band top and 0.38 eV at the conduction-band bottom), under the conditions of growth that favour the defect most, with chemical potentials, counted from the elements at 0 K, of −5.13 eV for La and −4.07 eV for Ba, in equilibrium with solid Ga₂O₃ from the Materials Project, solid LaF₃ from the Materials Project, solid GaO from our own calculations, solid BaB₄O₇ from the Materials Project and solid Ba₃B₆O₁₁F₂ from the Materials Project. Where the energy is below zero, the defect would form until it had moved the Fermi level.", "At a charge of 0 the defect can capture a hole from the valence-band top, which frees 4.58 eV. Its luminescence isn't settled, since its levels aren't, so these numbers are only for information. The atoms then move, by 3.0 amu^½ Å in mass-weighted distance, and give 1.29 eV to phonons, so the emission peaks at 3.29 eV. Of that relaxation, 0.54 eV is the correction for the cell's size, mostly for the ions' polarisation beyond it. The motion and its forces are only those within the cell. By the forces that set off that motion, the phonons' mean energy is 51 meV, and so the Huang–Rhys factor is 25. That makes the band 0.60 eV wide at half its height in the cold, and 0.69 eV at 300 K. The two states' parabolas cross 2.1 eV up, which is the classical barrier to capture without light. Any error in HSE06's gap passes into these energies.", "At a charge of −3 at least one starting structure didn't settle, or rearranged the whole cell, and is left out. Where La has a partly filled d or f shell, its levels are less sure, since r²SCAN misplaces such a shell.", "These further numbers aren't settled. Another state at a charge of −3 isn't counted, since the whole cell rearranged. If it is counted, then by r²SCAN's own states, at +1, 0, −1, −2 and −3, without the trapped one, (−1/−3) lies 0.92 eV below the conduction-band bottom."]}, "run_times": {"this_property": ["Our DFT code, r²SCAN single point (16 atoms, 75 k-points): 12 s on 4 vCPUs (AMD EPYC).", "Our DFT code, HSE06 single point with band energies (16 atoms, 32 k-points, bands at 1 k-point): 29 s on 16 vCPUs (AMD EPYC).", "Our DFT code, r²SCAN single point with band energies (16 atoms, 108 k-points, bands at 4 k-points): 19 s on 4 vCPUs (Intel Xeon).", "Our DFT code, r²SCAN DFPT Γ-point phonons, permittivity and Born charges with their ground state (16 atoms, 75 k-points, further k-points of its own for the field's response): 20 s on 16 vCPUs (AMD EPYC).", "pydefect, finite-size charge corrections, 23 runs: 2 to 4 s each on 4 vCPUs, summing to 55 s.", "Its runs, timed or not, include those on the perfect crystal, and any on an element, but not those behind its hull of competing phases."]}}